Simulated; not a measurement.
{"formula": "V6MnGa", "space_group": "Pm-3", "property": "orbital make-up of the electronic states", "method": {"name": "r²SCAN, with Löwdin's projections of the states", "program": "our DFT code", "known_error": "In our tests on 61 crystals, our DFT code and VASP agreed within 0.05 eV on a centre and 1 point on a share nine times in ten, but another choice of orbitals often changes a share by 10 to 60% of itself, and typically moves a centre by 0.1 eV, or by 0.3 for an early metal's d and 0.7 for a metal's p."}, "notes": ["Our DFT code projects the states on free atoms' orbitals, made orthogonal by Löwdin's method, and our own script averages over energy, so counts and shares are approximate.", "A shell's centre is the mean energy of the middle 80% of its filled states, over all its element's atoms, and its marks are the means around their 10% and 90% points. Its count includes its share of the bonds, so a formally empty shell has one too.", "Energies are from the Fermi level, and states are counted down to −12 eV, or −17 for V 3d, Ga 4s and Ga 4p. A shell may have gaps between its marks, so its centre is a mean and needn't be a level. Weight in a distant band can pull a mark far out, and the centre too.", "Densities of states are of both spins, and are converged to about 5%, except beside narrow peaks and in dips. Those at the Fermi level are averaged over about 0.1 eV, so beside a steep edge they take in its tail.", "The rest of the states lies in shells that aren't named, such as most elements' outer s, or in no orbital, as between the atoms. Most metals' empty p shells aren't projected on, so their neighbours' counts and shares take in part of that weight.", "The remaining notes are on the crystal's structure and ground state.", "r²SCAN can give a metal moments that are too large, or that the real one lacks, and can choose the wrong order."], "values": {"filled_shells": {"V 3d": {"electrons_per_atom": 4.0, "centre_eV": -1.64, "lower_mark_eV": -3.5, "upper_mark_eV": -0.5}, "Mn 3d": {"electrons_per_atom": 5.7, "centre_eV": -2.52, "lower_mark_eV": -3.6, "upper_mark_eV": -0.9}, "Ga 4s": {"electrons_per_atom": 1.2, "centre_eV": -7.47, "lower_mark_eV": -8.4, "upper_mark_eV": -4.1}, "Ga 4p": {"electrons_per_atom": 2.7, "centre_eV": -3.07, "lower_mark_eV": -5.0, "upper_mark_eV": -1.2}}, "states_at_the_fermi_level_per_eV_per_atom": 0.55, "mean_states_per_eV_per_atom_in_ranges_from_the_fermi_level": {"−1.5 to 0 eV": 1.21, "−0.3 to 0 eV": 0.59, "0 to 0.3 eV": 0.77, "0 to 1.5 eV": 0.95}, "shares_at_the_fermi_level_percent": {"V 3d": 78, "Mn 3d": 12, "Ga 4p": 2, "the rest": 8}, "states_at_the_fermi_level_per_eV_per_atom_of_its_element": {"V 3d": 0.57, "Mn 3d": 0.52, "Ga 4s": 0.012, "Ga 4p": 0.069}}, "structure": {"cell": {"a": 4.725}, "sites": [["V", "6f", 0.2433, 0, 0.5], ["Mn", "1a", 0, 0, 0], ["Ga", "1b", 0.5, 0.5, 0.5]], "relaxed_in": "r²SCAN", "starting_structure": "a calculated one from the Open Quantum Materials Database"}, "ground_state": {"method": "r²SCAN", "program": "our DFT code", "energy_above_hull_meV_per_atom": 27, "magnetic_order": "ferrimagnetic"}, "notes_on_the_results": {"notes": ["Within 1.5 eV of the Fermi level the density of states, per eV and atom and averaged over about 0.1 eV, is highest (1.55) at +0.55 eV. It stays above half of that from +0.12 to +0.88 eV. Within 1.5 eV of the Fermi level it is lowest (0.51) at −0.05 eV."]}, "run_times": {"this_property": ["Our DFT code, r²SCAN single point with density of states (8 atoms, 8×8×8 k-mesh, 14×14×14 k-mesh for the density of states, spin-polarised): 30 s on 16 vCPUs (AMD EPYC)."]}}